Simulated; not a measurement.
{"formula": "MoSe2", "space_group": "P6_3/mmc", "property": "self-trapping of a carrier as a small polaron", "of": {"carrier": "hole"}, "method": {"name": "r²SCAN+rVV10 supercell at one k-point, searched from several distortions in PBEsol, with the carrier's self-interaction avoided by taking its energy from an orbital of the distorted, neutral cell and its forces from a run with a twentieth of it", "program": "VASP 6.6.1, with our DFT code for the permittivities", "known_error": "In 34 cases in oxides and halides, of which only three were free holes, it agreed with measurement on whether a carrier traps itself."}, "notes": ["A starting distortion around a single atom was calculated for Mo and Se.", "The remaining notes are on the crystal's structure and ground state.", "A real form can lie above another if it is made at high pressure or temperature. DFT can also misrank two forms, as r²SCAN puts rutile above anatase, and hcp Co above bcc."], "caution": "Some of these results are doubtful; see the notes after them.", "values": {"trapping_energy_eV": 0.0}, "structure": {"cell": {"a": 3.309, "c": 13.224}, "sites": [["Mo", "2b", 0, 0, 0.25], ["Se", "4f", "1/3", "2/3", 0.1248]], "relaxed_in": "r²SCAN+rVV10", "starting_structure": "a calculated one from the Materials Project"}, "ground_state": {"method": "r²SCAN+rVV10", "program": "our DFT code", "energy_above_hull_meV_per_atom": 6, "magnetic_order": "none"}, "notes_on_the_results": {"notes": ["The perfect crystal gains by a distortion that a defect or a carrier set off in another calculation, so it is probably unstable at 0 K, and these numbers are for the undistorted form.", "The supercell has 54 atoms, and its images lie 9.9 Å apart. In that cell, at one mean-value k-point, away from Γ, VASP relaxed five starting distortions with PBEsol, in which none bound the hole, and then the likeliest of them with r²SCAN+rVV10. In r²SCAN+rVV10, at that k-point, the undistorted cell's highest filled orbital is 75% on Mo and 25% on Se, counting only what lies within spheres about the atoms.", "No self-trapped hole was found. From the likeliest starting structure it spread too far to count as localised in both functionals, even when the forces that it exerts on the atoms were artificially increased. So the trapping energy is given as 0. A large polaron, wider than the cell, isn't ruled out.", "The remaining notes are on the crystal's structure and ground state.", "The crystal lies 6 meV per atom above another structure of this formula, one from the Materials Project in space group R3m.", "At its size, the gap in r²SCAN+rVV10 is typically 20 to 40% too narrow, by our tests, and can be under half the real one."]}, "run_times": {"this_property": ["Our DFT code, r²SCAN single point, 2 runs (6 atoms): 4 s (98 k-points) and 5 s (363 k-points) on 4 vCPUs (Intel Xeon).", "Our DFT code, r²SCAN single point with band energies, 3 runs (6 atoms, 98 k-points): from 3 s (bands at 22 k-points) to 7 s (bands at 70 k-points) on 4 vCPUs (Intel Xeon 6975P-C), summing to 13 s.", "Our DFT code, r²SCAN DFPT Γ-point phonons, permittivity and Born charges with their ground state (6 atoms, 128 k-points, 128-point k-mesh for the density and further k-points of its own for the field's response): 53 s on 4 vCPUs (AMD EPYC)."]}}